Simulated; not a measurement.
{"formula": "MgCdTe2", "space_group": "Pmc2_1", "property": "barrier to an atom's migration", "of": {"atom": "Te", "mechanism": "interstitial", "path": "the easiest"}, "method": {"name": "HSE06 in a supercell, on paths from nudged elastic bands in the learned potential PET-MAD", "program": "The DFT code, with UPET 0.3.1 and ASE 3.30 for the paths", "known_error": "In our tests on 21 barriers of charged defects in insulators, nearly all of them vacancies, HSE06 missed the measured one by 0.16 eV on average and was too low in 17, where r²SCAN missed by 0.13 eV; none of those defects was neutral."}, "notes": ["The barrier is the least energy, above the lowest form of one isolated interstitial, at which the hops that were found join into an endless path. The energy to make the interstitial, its binding to other defects, and zero-point motion are left out.", "The supercell has 48 atoms and repeats every 10.9 Å, with the crystal's lattice held. The supercell is neutral, but its interstitial may pass charge to the crystal's bands, and a real one may be charged. The lattice is r²SCAN+rVV10's, and HSE06's own could give another barrier. Nothing is added to HSE06 for the dispersion forces that the ground state's method has.", "The potential's own figures, the hops' lengths, the neighbours at the saddle and the size corrections come from structures that the learned potential PET-MAD relaxed and DFT didn't. The potential was trained on r²SCAN.", "Each energy has its own size correction, for the strain between the defect and its periodic copies, which the potential finds in a cell of 288 atoms.", "HSE06 samples the supercell's whole zone with one special k-point.", "For such a defect a potential can be much farther from DFT than for a simple ion in a salt.", "An element's sites are numbered in the order in which the structure lists them.", "The search follows a limited number of forms and hops, and can miss a lower path.", "Fixed settings of the search for hops, unless a run says otherwise: BFGS relaxes the defect's forms to 0.015 eV/Å or for 150 steps, whichever comes first. Each hop is first relaxed halfway along, in up to 5 of the roomiest ways past the atoms in between. Only hops that may bear on a barrier, and a few more, get a band, by one of those ways. Another way gets one only if its middle lies below that band's top, so a lower way can be missed. A band starts with 5 to 9 images between its ends, and has springs of 1 eV/Å² and the improved tangent. FIRE moves it to 0.3 eV/Å or for 25 steps, and then, with its top image climbing and looser limits for the others, to 0.04 eV/Å or for 80 steps. A band that passes a resting place is split there. A top image that hasn't settled is then moved on its own, by BFGS. A hop is given up if its ends relax to other places, if over 0.12 eV/Å is left on its top image, or if an atom jumps over 2.2 Å between images. In a larger cell BFGS relaxes each form and saddle to 0.01 eV/Å or for 110 steps, with a saddle kept from moving along its unstable mode, or along its band if none is found. It counts as lost there if its fastest atom's distance to one of its 4 nearest neighbours changes by over 0.3 Å. Any band still running 120 minutes into the search is stopped, and so is any relaxation at 180 minutes.", "Fixed settings of the denser bands in PET-MAD: up to 12 hops that still have no saddle, and may decide the easiest path or the barrier that was asked for, get such bands from two starts, and keep the lower. Those have 7 to 35 images between their ends, whatever number the run has set, and springs of 5 eV/Å². FIRE moves them whole for up to 250 steps, and only then do their top images climb, by BFGS. They are given up 220 minutes into the search, and in this potential the search's other two limits on time are 180 minutes longer than usual.", "Fixed settings of DFT's correction of a hop: it takes up to 10 quasi-Newton steps, which start from the potential's force constants and move no atom over 0.2 Å. They end once the next is predicted to change the energy by under 0.02 eV, or 0.06 after the last that is allowed, and that change is added. A saddle whose first forces reach 0.15 eV/Å (rms) is also tested by a step off it, if any step is left. HSE06 takes its own such steps after the semilocal functional's, from that one's geometry and force constants wherever it has settled the cell.", "The values leave out spin–orbit coupling.", "The remaining notes are on the crystal's structure and ground state.", "The gap in r²SCAN+rVV10 is typically 20 to 30% too narrow, by our tests.", "With spin–orbit coupling a gap in r²SCAN+rVV10 is usually too narrow, so it needn't be nearer the real one than the gap without."], "caution": "Some of these results are doubtful; see the notes after them.", "values": {"barrier_eV": 0.27, "path_crosses_the_crystal": "along a", "hops_calculated_in_DFT": [{"between": "form A and form A", "atoms_move_by_Å": [1.79, 1.5, 1.49], "saddle_above_the_lowest_form_eV": 0.27}], "energy_above_the_lowest_form_eV": {"form A": 0.0, "form C": 0.18, "form B": 0.18}, "neighbours_of_the_atom_that_moves_farthest": {"at_the_limiting_saddle": "1 Cd at 2.69 Å and 4 Mg at 3.41 to 3.54 Å", "nearest_other_atom_there": "Te at 2.96 Å", "nearest_Cd_there_had_they_not_moved": "2.12 Å"}, "size_correction_in_the_barrier_eV": -0.02, "by_the_learned_potential_alone": {"barrier_eV": 0.36, "energies_along_the_limiting_hop_without_size_correction_eV": [0.0, 0.14, 0.32, 0.37, 0.29, 0.11, 0.0], "limiting_hop_bows_by_Å": 0.0}}, "structure": {"cell": {"a": 4.588, "b": 7.908, "c": 7.498}, "sites": [["Mg", "2a", 0, 0.1665, 0], ["Cd", "2b", 0.5, 0.3332, 0.4986], ["Te", "2a", 0, 0.1639, 0.6283], ["Te", "2b", 0.5, 0.3293, 0.1211]], "relaxed_in": "r²SCAN+rVV10", "starting_structure": "a calculated one from the Alexandria database"}, "ground_state": {"method": "r²SCAN+rVV10", "program": "dft", "energy_above_hull_meV_per_atom": 4, "magnetic_order": "none"}, "notes_on_the_results": {"notes": ["As the potential relaxes it, without DFT, the interstitial can rest in several forms. Form A is a pair of Te atoms 2.79 Å apart, in place of one on a site of Te1. Form B, which is 0.08 eV higher, is a pair of Te atoms 2.80 Å apart, in place of one on a site of Te1. Form C, which is 0.09 eV higher, is a pair of Te atoms 2.80 Å apart, in place of one on a site of Te2. Form D, which is 0.28 eV higher, is a pair of Te atoms 2.77 Å apart, in place of one on a site of Te2.", "For the lowest interstitial, the limiting saddle and the other forms, DFT's energy is that of a structure which the potential relaxed and DFT didn't, since DFT's forces on it were already small.", "For comparison, r²SCAN+rVV10 by the DFT code puts the limiting saddle 0.27 eV above the same form of the interstitial, with the same correction for the cell's size, where HSE06 has 0.27. r²SCAN+rVV10's forces were already small for the interstitial and the saddle, which it left as the potential had relaxed them.", "The interstitial and the saddle were both started with a spin, and ended with none.", "On the interstitial and the saddle as the potential had relaxed them, HSE06 found forces of 0.04 and 0.03 eV/Å (rms), for which the change from relaxing, under 0.02 eV, was only estimated.", "Of 40 candidate hops, the potential has a finished band for 27. The search dropped 10 of the 40 beforehand, for lying over about 5 eV halfway or for sliding to another resting place. With no correction for the cell's size, it has the limiting hop's top at 0.37 eV. The lowest hops that this calculation left to the potential are one from form B to form B, of 2.21 Å along a, with its top at 0.35 eV; one from form B to form C, in which 3 atoms move together, by 1.85, 1.55 and 1.49 Å, at 0.37 eV; one from form C to form C, of 2.24 Å along a, at 0.46 eV. Those with no finished band include one from form B to form D, in which 3 atoms move, by 3.28, 1.55 and 1.36 Å, whose roughly relaxed middle lies at 0.55 eV.", "HSE06's barrier was sought only for the easiest path. In the semilocal functional, the easiest path takes 0.27 eV, and joining hops into one network in all three directions takes 0.52 eV, by a calculation that rests partly on structures which only the potential relaxed.", "In the supercell the potential has 0.37 eV for the saddle that limits its own easiest path, and on the same structures, with no atom moved, a second potential, PET-OMat, has 0.27 eV."]}, "run_times": {"this_property": ["HSE06 single point, 5 runs: from 15 s (8 atoms, 24 k-points) to 2.4 min (49 atoms, 1 k-point, spin-polarised) on 16 vCPUs (AMD EPYC), summing to 9.3 min.", "r²SCAN+rVV10 single point (8 atoms, 24 k-points): 8 s on 4 vCPUs (AMD EPYC).", "r²SCAN+rVV10 single point, 4 runs (49 atoms, 1 k-point, spin-polarised): 20 to 34 s each on 16 vCPUs (AMD EPYC), summing to 1.7 min.", "The learned potential PET-MAD, relaxations and nudged elastic bands for an interstitial's hops, then single points of the smaller cell in PET-OMat (49 atoms, at least 27 paths, minima and saddles relaxed again with 289 atoms): 42 min on 16 vCPUs (Intel Xeon).", "The learned potential PET-MAD, finite-difference Hessian to precondition DFT's steps, 4 runs (49 atoms): 46 to 47 s each on 4 vCPUs (AMD EPYC), summing to 3.1 min.", "Together these used 14 vCPU-hours."]}}